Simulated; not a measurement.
{"formula": "CdSnCl4", "space_group": "P2/m", "property": "spin–orbit splittings at the band edges", "method": {"name": "r²SCAN with spin–orbit coupling", "program": "dft", "known_error": "In our tests on 11 semiconductors with no atom heavier than tellurium, r²SCAN's split-off energies were typically 5% under the measured ones (in Carrier and Wei, arXiv:cond-mat/0403409), while its gaps are usually too narrow, and its spin splittings have had only one test against measurement (Sakano et al., arXiv:1205.3005)."}, "notes": ["The bands, and so the gap, were made self-consistent with spin–orbit coupling, with no atom moved.", "The crystal has an inversion, which with time reversal keeps every level twofold, so no band's spins are split.", "Coordinates of k are in the reciprocal axes of the conventional cell.", "The remaining notes are on the crystal's structure and ground state.", "The gap of a halide in r²SCAN+rVV10 is typically 25 to 35% too narrow, by our tests."], "values": {"r²SCAN_gap_without_the_coupling_eV": 3.16, "r²SCAN_gap_with_the_coupling_eV": 3.12, "valence_top_at": "near k = (0, 0.04, 0.5)", "conduction_bottom_at": "near k = (0.29, 0, 0)", "valence_spin_splitting_meV": 0, "valence_spin_splitting_coefficient_α_eV_Å": 0, "conduction_spin_splitting_meV": 0, "conduction_spin_splitting_coefficient_α_eV_Å": 0}, "structure": {"cell": {"a": 5.785, "b": 3.96, "c": 7.096, "beta": 91.62}, "sites": [["Cd", "1a", 0, 0, 0], ["Sn", "1f", 0, 0.5, 0.5], ["Cl", "2m", 0.2616, 0, 0.3126], ["Cl", "2n", 0.2436, 0.5, 0.8544]], "relaxed_in": "r²SCAN+rVV10", "starting_structure": "a calculated one from the Alexandria database"}, "ground_state": {"method": "r²SCAN+rVV10", "program": "dft", "energy_above_hull_meV_per_atom": 63, "magnetic_order": "none"}, "notes_on_the_results": {"notes": ["Without the coupling, neither edge is a threefold level that lies clear of the other bands, so no split-off energy is given."]}, "run_times": {"this_property": ["r²SCAN single point, 2 runs (6 atoms): 6 s (60 k-points) and 12 s (224 k-points) on 4 vCPUs (Intel Xeon).", "r²SCAN single point with band energies, 3 runs (6 atoms, 60 k-points): from 7 s (bands at 37 k-points) to 10 s (bands at 132 k-points) on 4 vCPUs (Intel Xeon), summing to 24 s.", "r²SCAN+SOC single point with band energies (6 atoms, 60 k-points, with a search for the band edges over many further k-points): 13 s on 16 vCPUs (Intel Xeon).", "Together these used 6.3 vCPU-minutes."]}}